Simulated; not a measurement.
{"formula": "SrI2", "space_group": "Pbca", "property": "band gap", "method": {"name": "HSE06, without phonons or spin–orbit coupling, but for the values that name the coupling", "program": "dft"}, "notes": ["The change that spin–orbit coupling makes to the gap is from HSE06 made self-consistent with it.", "HSE06's band edges weren't searched for again with the coupling, so its gap with that may really be narrower."], "caution": "The crystal's structure or ground state is in some doubt; see the notes after the results.", "values": {"band_gap_eV": 4.94, "gap_type": "direct", "valence_top_at": "Γ", "conduction_bottom_at": "Γ", "least_direct_gap_eV": 4.94, "band_gap_with_spin_orbit_eV": 4.59, "least_direct_gap_with_spin_orbit_eV": 4.59}, "structure": {"cell": {"a": 7.89, "b": 15.143, "c": 8.273}, "sites": [["Sr", "8c", 0.222, 0.109, 0.0521], ["I", "8c", 0.0069, 0.0365, 0.7298], ["I", "8c", 0.168, 0.7008, 0.3962]], "relaxed_in": "r²SCAN+rVV10", "starting_structure": "a measured one from the Crystallography Open Database"}, "ground_state": {"method": "r²SCAN+rVV10", "program": "dft", "energy_above_hull_meV_per_atom": 0, "band_gap_eV": 4.42, "band_gap_with_spin_orbit_eV": 4.1, "magnetic_order": "none"}, "notes_on_the_results": {"notes": ["The remaining notes are on the crystal's structure and ground state.", "The ground state's band edges weren't searched for again with spin–orbit coupling, so its gap with that may be too wide."], "on_the_method": {"known_error": "In our tests on ten ionic halides to which it gave 4 to 6 eV, HSE06 was 1.1 to 2.6 eV narrower than the measured band gap."}}, "run_times": {"this_property": ["HSE06 single point with band energies (24 atoms, 8 k-points, bands at 6 k-points): 34 s on 32 vCPUs (AMD EPYC).", "HSE06 single point with band energies (24 atoms, 4 k-points, bands at 1 k-point): 16 s on 32 vCPUs (AMD EPYC).", "HSE06+SOC single point with band energies (24 atoms, 4 k-points, bands at 1 k-point): 2.3 min on 32 vCPUs (Intel Xeon).", "Together these used 1.7 vCPU-hours."]}}